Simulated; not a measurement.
{"formula": "Ni4Mo4O17(O2)", "space_group": "P1", "property": "magnetic ground state among collinear orders", "method": {"name": "r²SCAN+U (U = 2.4 eV on Ni and 2.7 eV on Mo)", "program": "dft", "known_error": "On oxides and halides with a U in our tests, it told rightly whether a magnet has a net moment or is an antiferromagnet in 158 of 184, missed measured ordered moments by 0.3 μB on average, and gave an order to 10 of 11 that really have none. Its competing phases and elements may have used one too. Put on one zero, their energies agreed within 0.13 meV per atom in nine of ten, but about one magnetic run in fifty ended in another state."}, "notes": ["The moments are spins alone, and a site's is that within a sphere whose radius is about 0.4 of its atom's shortest bond.", "A label such as Ni1 counts that element's sites, in the structure's order.", "In our tests on oxides, the gap in r²SCAN with a U missed measured ones by 0.5 eV on average, and was about as often too wide as too narrow."], "caution": "Some of these results are doubtful; see the notes after them.", "values": {"magnetic_order": "antiferromagnetic", "kind_of_order_is_decided_in_this_method": true, "net_moment_μB_per_formula_unit": 0.0, "site_moments_μB": {"Ni1": [1.69, -1.69], "Ni2": [1.86, -1.86], "Ni3": [1.65, -1.65], "Ni4": [1.69, -1.69], "O1": [0.06, -0.06], "O3": [0.09, -0.09], "O4": [0.05, -0.05], "O5": [0.05, -0.05], "O7": [0.05, -0.05], "O8": [0.04, -0.04], "O9": [0.05, -0.05], "O11": [0.04, -0.04], "O13": [0.5, -0.5], "O16": [0.6, -0.6], "O17": [1.36, -1.36], "O18": [0.07, -0.07]}, "list_of_orders": [{"order": "the ground state's order (spins opposed in none of the Ni3–Ni4 pairs at 3.09 Å, none of the Ni1–Ni4 pairs at 3.12 Å, all of the Ni1–Ni3 pairs at 4.80 Å, none of the Ni2–Ni4 pairs at 5.56 Å and all of the Ni2–Ni3 pairs at 6.07 Å)", "energy_meV_per_magnetic_atom": -2.8}, {"order": "spins opposed in none of the Ni3–Ni4 pairs at 3.09 Å, all of the Ni1–Ni4 pairs at 3.12 Å, all of the Ni1–Ni3 pairs at 4.80 Å, none of the Ni2–Ni4 pairs at 5.56 Å and all of the Ni2–Ni3 pairs at 6.07 Å", "energy_meV_per_magnetic_atom": -2.5}, {"order": "spins opposed in none of the Ni3–Ni4 pairs at 3.09 Å, none of the Ni1–Ni4 pairs at 3.12 Å, all of the Ni1–Ni3 pairs at 4.80 Å, none of the Ni2–Ni4 pairs at 5.56 Å and none of the Ni2–Ni3 pairs at 6.07 Å", "energy_meV_per_magnetic_atom": -2.2}, {"order": "spins opposed in all of the Ni3–Ni4 pairs at 3.09 Å, none of the Ni1–Ni4 pairs at 3.12 Å, all of the Ni1–Ni3 pairs at 4.80 Å, none of the Ni2–Ni4 pairs at 5.56 Å and none of the Ni2–Ni3 pairs at 6.07 Å", "energy_meV_per_magnetic_atom": -1.4}, {"order": "parallel spins", "energy_meV_per_magnetic_atom": 0}]}, "structure": {"cell": {"a": 6.813, "b": 6.866, "c": 9.24, "alpha": 76.84, "beta": 84.47, "gamma": 75.92}, "sites": [["Ni", "1a", 0, 0, 0], ["Ni", "1a", 0.0368, 0.1809, 0.2711], ["Ni", "1a", 0.3272, 0.4887, 0.6749], ["Ni", "1a", 0.3839, 0.667, 0.9422], ["Mo", "1a", 0.1929, 0.6354, 0.2873], ["Mo", "1a", 0.1983, 0.0296, 0.655], ["Mo", "1a", 0.4412, 0.1322, 0.0251], ["Mo", "1a", 0.9396, 0.5374, 0.9191], ["O", "1a", 0.0376, 0.4619, 0.296], ["O", "1a", 0.0313, 0.5244, 0.7381], ["O", "1a", 0.0538, 0.8998, 0.2223], ["O", "1a", 0.066, 0.7001, 0.9847], ["O", "1a", 0.1104, 0.0561, 0.4787], ["O", "1a", 0.2811, 0.6091, 0.4632], ["O", "1a", 0.3199, 0.9673, 0.9576], ["O", "1a", 0.3378, 0.1466, 0.2036], ["O", "1a", 0.3361, 0.7641, 0.7188], ["O", "1a", 0.3513, 0.2049, 0.6475], ["O", "1a", 0.3942, 0.3835, 0.9009], ["O", "1a", 0.4031, 0.5812, 0.1649], ["O", "1a", 0.6516, 0.4491, 0.6132], ["O", "1a", 0.6815, 0.6411, 0.9136], ["O", "1a", 0.7002, 0.03, 0.0348], ["O", "1a", 0.7064, 0.5857, 0.5243], ["O", "1a", 0.7717, 0.2132, 0.3097], ["O", "1a", 0.9898, 0.2836, 0.0397], ["O", "1a", 0.9869, 0.0832, 0.7767]], "relaxed_in": "r²SCAN+U (U = 2.4 eV on Ni and 2.7 eV on Mo)", "starting_structure": "a calculated one from the Alexandria database"}, "ground_state": {"method": "r²SCAN+U", "program": "dft", "energy_above_hull_meV_per_atom": 79}, "notes_on_the_results": {"notes": ["By their coarse meshes of k-points, the list's energies can be several meV off.", "The crystal holds O₂ or O₃ units that are hardly reduced. They gain from oxygen's fitted energy without having reacted, so it looks more stable than it is.", "Spins are parallel out to 3.12 Å, and opposed in all of the Ni1–Ni3 pairs at 4.80 Å and in all of the Ni2–Ni4 pairs at 4.88 Å. The spins form alternating (1 1 −1) layers, 4.2 Å apart.", "This is the lowest state found from 34 collinear starts. The list's distances and energies, per Ni, are from rougher runs with fewer k-points, on the structure relaxed from parallel spins. With the full k-points, and relaxed only where that promised a gain, this state lies 2.8 meV per Ni below parallel spins. Relaxing this order promised next to no gain, so its structure is the one to which the parallel start relaxed. The list leaves out further states, from −2.0 up."]}}